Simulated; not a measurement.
{"formula": "NbPd4In", "space_group": "C2/m", "property": "electric field gradients and quadrupole couplings", "method": {"name": "r²SCAN", "program": "our DFT code", "known_error": "In our tests on 74 crystals, 83 quadrupole couplings of various elements lay typically 10% from the measured ones, and within 25% four times in five, though small ones can be far off."}, "notes": ["The gradients are for atoms at rest. Vzz is the tensor's principal value of largest size. A coupling is the size of eQVzz/h, for the isotope's tabulated quadrupole moment Q (Stone, IAEA, INDC(NDS)-0833, 2021). A site's number counts its element's sites in the structure's order.", "Spin–orbit coupling is left out, which can move the gradients at and beside In. In our tests it moved some heavy elements' by next to nothing, and Bi's in Bi₂Se₃ by over half."], "caution": "Some of these results are doubtful; see the notes after them.", "structure": {"cell": {"a": 9.405, "b": 2.947, "c": 7.589, "beta": 113.86}, "sites": [["Nb", "2a", 0, 0, 0], ["Pd", "4i", 0.3313, 0, 0.1627], ["Pd", "4i", 0.3383, 0, 0.6723], ["In", "2c", 0, 0, 0.5]], "relaxed_in": "r²SCAN", "starting_structure": "a calculated one from the Alexandria database"}, "values": {"sites": {"Nb": {"Vzz_1e21_V_per_m2": -1.73, "asymmetry": 0.59, "isotope": "93Nb", "quadrupole_coupling_size_MHz": 13.4, "highest_NQR_line_MHz": 2.17}, "Pd1": {"Vzz_1e21_V_per_m2": 5.35, "asymmetry": 0.29, "isotope": "105Pd", "quadrupole_coupling_size_MHz": 85.5, "highest_NQR_line_MHz": 25.2}, "Pd2": {"Vzz_1e21_V_per_m2": 5.93, "asymmetry": 0.07, "isotope": "105Pd", "quadrupole_coupling_size_MHz": 94.7, "highest_NQR_line_MHz": 28.4}, "In": {"Vzz_1e21_V_per_m2": 5.39, "asymmetry": 0.57, "Vzz_axis": "along b (towards a neighbouring In)", "isotope": "115In", "quadrupole_coupling_size_MHz": 101, "highest_NQR_line_MHz": 16.3}}}, "ground_state": {"method": "r²SCAN", "program": "our DFT code", "energy_above_hull_meV_per_atom": 61, "magnetic_order": "none"}, "notes_on_the_results": {"notes": ["By Löwdin's projections, In's p orbital along the axis of Vzz holds 0.69 electrons, and the two across it 0.81 each on average. These counts move charge from anions to cations, so they compare only between sites with like neighbours, and to about 0.03 electron. In our tests an imbalance of under 0.2 electron followed the gradient poorly.", "The gradient at Pd1 and Pd2 is what is left of large parts that cancel. In our repeats of gradients over 0.3 × 10²¹ V/m² that passed our other checks, our DFT code's and VASP's sizes differed by over a quarter at 3 of 36 sites of Pd and 12 of 55 of Pt.", "At Nb, Pd1 and Pd2, a coarser mesh of k-points may change the gradient by up to a quarter, or by 0.04 × 10²¹ V/m² where it is small."]}, "run_times": {"this_property": ["Our DFT code, r²SCAN single point with electric field gradients, 2 runs (6 atoms): 9 s (2,100 k-points) and 28 s (4,500 k-points) on 16 vCPUs (AMD EPYC).", "Our DFT code, r²SCAN single point (6 atoms, 972 k-points): 35 s on 4 vCPUs (AMD EPYC).", "Together these used 12 vCPU-minutes."]}}